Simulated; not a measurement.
{"formula": "Be2TeS", "space_group": "I-42d", "property": "point defect", "of": {"defect": "N on S's site"}, "method": {"name": "r²SCAN supercell at one k-point, searched from several starting structures in PBEsol, corrected for its size, and set against HSE06's band edges", "program": "VASP 6.6.1, with our DFT code for the band edges and the permittivity, and pydefect 0.10.1 for the correction", "known_error": "Twenty-four acceptors' levels were 0.26 eV from measured ones on average, and mostly too deep, and localised holes were up to 0.8 eV too deep; formation energies were 0.5 eV off for Schottky and Frenkel pairs, nearly all in halides, and a like calculation of neutral oxygen vacancies was 0.8 eV off."}, "notes": ["Charges from +1 to −1 were calculated, in a supercell of 48 atoms whose images lie 9.8 Å apart. There, at one mean-value k-point, away from Γ, VASP relaxed nine defect structures with PBEsol, and then, with r²SCAN, the best at each charge that the defect held. A relaxation stops, often at its first step in the second functional, once it is predicted to gain under 4 meV more in the first or 8 meV in the second, and that gain is counted. One that runs out of steps may have up to 50 meV left. The size correction (after Kumagai and Oba) uses a static permittivity of 8.0 to 8.1 by axis.", "The remaining notes are on the crystal's structure and ground state.", "The gap in r²SCAN is typically 20 to 30% too narrow, by our tests.", "With spin–orbit coupling a gap in r²SCAN is usually too narrow, so it needn't be nearer the real one than the gap without."], "caution": "Some of these results are doubtful; see the notes after them.", "values": {"host_band_gap_eV": 2.99, "stable_charges": [0, -1], "further_charges_may_be_stable": true, "transition_levels": [{"charges": "0/-1", "above_valence_band_eV": 0.48, "below_conduction_band_eV": 2.51}], "formation_energy_with_fermi_level_at_valence_band_top_eV": {"0": 2.06, "-1": 2.53}, "formation_energy_with_fermi_level_in_mid_gap_eV": 1.04, "growth_for_these_energies": {"favours_the_defect": "most", "chemical_potentials_from_elements_at_0_K_eV": {"N": -1.65, "S": -1.51}, "in_equilibrium_with": ["the phases into which the crystal would decompose, in its place", "elemental Te", "solid BeS from the Materials Project", "solid BeTe from the Materials Project", "solid Be₃N₂ from the Materials Project"]}, "unpaired_electrons": {"0": 1, "-1": 0}}, "structure": {"cell": {"a": 5.266, "c": 10.492}, "sites": [["Be", "8d", 0.2965, 0.25, 0.125], ["Te", "4a", 0, 0, 0], ["S", "4b", 0, 0, 0.5]], "relaxed_in": "r²SCAN", "starting_structure": "a calculated one from the Alexandria database"}, "ground_state": {"method": "r²SCAN", "program": "our DFT code", "energy_above_hull_meV_per_atom": 72, "magnetic_order": "none"}, "notes_on_the_results": {"notes": ["Aligned by the mean electrostatic potential, HSE06's valence-band top lies 0.35 eV below r²SCAN's, and its conduction-band bottom 0.02 eV above r²SCAN's, whose gap is 2.62 eV with the supercell's settings. These values leave out spin–orbit coupling, which narrows the ground state's gap by 0.12 eV. Unless it is said below, a deep level stays put while those edges move, so its depth changes by that edge's shift.", "At the level (0/−1) the hole is localised on a pair of Te that were 3.74 Å apart, though it is at the point of spreading. Its energy is taken from the orbital that it empties, in the distorted cell with that orbital filled, since r²SCAN would spread it out, and moves with the valence-band top from r²SCAN to HSE06. In our tests holes that spread this far over their neighbours came out 0.2 to 0.3 eV too deep in a cell of the usual size. It isn't known whether the defect can turn positive, since no starting structure put a second hole into the first one's distortion.", "At a charge of −1, it has 4 Be at 1.69 Å, where S had 4 Be at 2.15 Å. At a charge of 0 the defect has the localised hole. It is shared by two Te, which close from 3.74 to 3.52 Å and hold 36% and 18% of its orbital.", "These energies put the crystal 72 meV per atom above its competing phases of other formulas, so it is taken as level with them, which narrows the chemical potentials' range or fixes them.", "The following capture's numbers are only for information, and aren't settled, since the carrier is loosely trapped, and in GaN such a one's emission came out 0.8 eV too low. At a charge of 0 the defect can capture an electron from the conduction-band bottom, which frees 2.51 eV. The atoms then move, by 2.6 amu^½ Å in mass-weighted distance, and give 0.45 eV to phonons, so the emission peaks at 2.06 eV. Of that relaxation, 0.10 eV is the correction for the cell's size, mostly for the ions' polarisation beyond it. The motion and its forces are only those within the cell. By the forces that set off that motion, the phonons' mean energy is 42 meV, and so the Huang–Rhys factor is 11. That makes the band 0.32 eV wide at half its height in the cold, and 0.40 eV at 300 K. The two states' parabolas cross 2.4 eV up, which is the classical barrier to capture without light. Any error in HSE06's gap passes into these energies.", "With the Fermi level at the valence-band top, the formation energy is 4.45 eV at a charge of +1. By these runs that charge is never stable, and in a larger cell the defect may not keep it.", "N₂ is taken as no richer than at 1000 K and 1 bar, and all else is at 0 K. With the Fermi level less than 0.46 eV below the conduction-band bottom its energy is below zero, so it would form until it had pushed the Fermi level back. No growth is in equilibrium with so unstable a crystal. Its own atoms' chemical potentials are on average 0.07 eV higher than those that are used, and one element's may be many times that, which would shift the formation energies, but not the levels.", "Only the nearest neighbours are listed, so longer bonds may be left out. HSE06 often makes so wide a gap too narrow, by a few tenths of an eV or, in the widest, by over 2 eV, so levels may lie further from one edge or both than is given, and one just inside the true gap may be missed. The edges' error also passes into the formation energies of charged states, and of those with a shallow or localised carrier."]}, "run_times": {"this_property": ["Our DFT code, HSE06 single point with band energies (8 atoms, 75 k-points, bands at 1 k-point): 39 s on 16 vCPUs (Intel Xeon).", "Our DFT code, r²SCAN single point with band energies (8 atoms, 147 k-points, bands at 4 k-points): 8 s on 4 vCPUs (Intel Xeon).", "Our DFT code, r²SCAN DFPT Γ-point phonons, permittivity and Born charges with their ground state (8 atoms, 5×5×5 k-mesh, further k-points of its own for the field's response): 18 s on 16 vCPUs (AMD EPYC).", "pydefect, finite-size charge corrections, 15 runs: 2 to 4 s each on 4 vCPUs (Intel Xeon), summing to 40 s.", "Its runs, timed or not, include those on the perfect crystal, and any on an element, but not those behind its hull of competing phases."]}}